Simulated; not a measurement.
{"formula": "Ag2SbAsTe4", "space_group": "P2/m", "property": "Mössbauer parameters", "of": {"nucleus": "121Sb"}, "method": {"name": "r²SCAN+rVV10", "program": "dft", "known_error": "In our tests its isomer shifts missed 16 measured ones by 0.5 mm/s on average, and its quadrupole couplings missed 83 measured ones of various elements, three of them Sb's, by 10% in the median."}, "notes": ["The parameters are for atoms at rest. Velocities are for the γ ray of 37.13 keV. The coupling is eQVzz, for the ground level's tabulated quadrupole moment Q of −543 mb (Stone, IAEA, INDC(NDS)-0833, 2021).", "The isomer shift is against InSb, from the density at the nucleus by a straight line that is fitted to the measured shifts of 16 sites. In our tests that line put InSb itself at +0.47 mm/s, and not at zero. How well it ranks similar crystals hasn't been tested.", "Spin–orbit coupling is left out, which can move the gradients at and beside Sb and Te. In our tests it moved some heavy elements' by next to nothing, and Bi's in Bi₂Se₃ by over half."], "caution": "Some of these results are doubtful; see the notes after them.", "structure": {"cell": {"a": 7.266, "b": 4.238, "c": 7.316, "beta": 109.84}, "sites": [["Ag", "1a", 0, 0, 0], ["Ag", "1f", 0, 0.5, 0.5], ["Sb", "1e", 0.5, 0.5, 0], ["As", "1g", 0.5, 0, 0.5], ["Te", "2m", 0.2431, 0, 0.7387], ["Te", "2n", 0.2493, 0.5, 0.2582]], "relaxed_in": "r²SCAN+rVV10", "starting_structure": "a calculated one from the Alexandria database"}, "values": {"sites": {"Sb": {"isomer_shift_mm_per_s": -5.59, "quadrupole_coupling_mm_per_s": -0.19}}}, "ground_state": {"method": "r²SCAN+rVV10", "program": "dft", "energy_above_hull_meV_per_atom": 29, "magnetic_order": "none"}, "notes_on_the_results": {"notes": ["At Sb, a coarser mesh of k-points changes the quadrupole coupling by 0.05 mm/s.", "So its gradient, in 10²¹ V/m², isn't given as a value: Vzz = +0.44 at 44° to its shortest bond (to Te) and η = 0.16.", "By Löwdin's projections, Sb's valence shell holds 1.90 s and 2.78 p electrons, of which the p orbital along the axis of Vzz holds 0.92 electrons, and the two across it 0.93 each on average. These counts move charge from anions to cations, so they compare only between sites with like neighbours, and to about 0.03 electron. In our tests an imbalance of under 0.2 electron followed the gradient poorly. In a few test crystals an s electron was worth about −19 mm/s of shift, and a p electron +1."]}, "run_times": {"this_property": ["r²SCAN+rVV10 single point with electric field gradients, 2 runs (8 atoms): 25 s (960 k-points) and 36 s (1,936 k-points) on 16 vCPUs (AMD EPYC).", "r²SCAN+rVV10 single point (8 atoms, 420 k-points): 20 s on 16 vCPUs (AMD EPYC).", "Together these used 22 vCPU-minutes."]}}